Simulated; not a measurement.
{"formula": "SmBS3", "space_group": "Pna2_1", "property": "large polarons", "method": {"name": "r²SCAN, by Fröhlich's model and Feynman's solution of it, from the band masses, the Born charges and the vibrations at Γ", "program": "our DFT code", "known_error": "In our tests on six simple semiconductors and halides, the electrons' coupling lay within 20% of the value that follows from measurements in five (listed by Devreese, arXiv:cond-mat/0004497) and was half of it in CuCl (whose measured phonon we took from memory), and holes, edges of d or f bands and compounds of Pb, Bi or Po weren't tested; none of those tests used our PAW files with 4f in the core."}, "notes": ["With 4f held in the core, the band edges are those of the other electrons, and the real crystal may have a 4f level between them.", "Masses are in electron masses, at the polar phonons' energy from each band edge, and α is the Fröhlich coupling. The model leaves out short-range forces, which can trap a carrier whatever its α.", "Here k is in the reciprocal vectors of the cell that is given.", "The remaining notes are on the crystal's structure and ground state.", "Sm is calculated as trivalent, with its 4f electrons held in the core, so their moment and levels are left out. Its PAW file is pslibrary's, regenerated with an added f projector that was set by agreement with VASP.", "Sm's empty 4f level may really lie below the conduction band, and narrow the gap.", "The gap in r²SCAN is usually too narrow, unless a real 4f level lies inside it."], "values": {"electron_frohlich_coupling": 2.69, "electron_polaron_binding_meV": 83, "electron_polaron_mass_m_e": 3.4, "hole_frohlich_coupling": null, "hole_polaron_binding_meV": null, "hole_polaron_mass_m_e": null, "mean_longitudinal_polar_phonon_meV": 30}, "structure": {"cell": {"a": 7.389, "b": 6.078, "c": 8.854}, "sites": [["Sm", "4a", 0.1177, 0.0619, 0], ["B", "4a", 0.1435, 0.5998, 0.1697], ["S", "4a", 0.0043, 0.3867, 0.5082], ["S", "4a", 0.1741, 0.8318, 0.2976], ["S", "4a", 0.2061, 0.8655, 0.6988]], "relaxed_in": "r²SCAN", "starting_structure": "a measured one from the Crystallography Open Database"}, "ground_state": {"method": "r²SCAN", "program": "our DFT code", "energy_above_hull_meV_per_atom": 0, "magnetic_order_without_4f_moments": "none"}, "notes_on_the_results": {"notes": ["ε∞ is 6.22 and ε₀ is 13.7, and 1/ε∞ − 1/ε₀, as a mean over directions, is 0.0873. The longitudinal polar modes that screen most lie between 17 and 103 meV. One mean stands for them only roughly.", "Electrons, at a point near k = (0.25, 0.25, 0): the conductivity mass is 1.8, and α uses ⟨√m⟩² = 2.0. Summed over the polar modes, α is 2.69, and with a mean phonon of 30 meV the length √(ħ/2mω) is 8.1 Å. The polaron is bound by 83.4 meV, and its mass is 3.4. With the band's anisotropy, the coupling is taken to add to the polaron's mass as α = 3.02 would in a round band. By direction and band, the masses run from about 1.1 to 3.6 or more, so one mass stands for them only roughly.", "Holes, at the zone-boundary point k = (0, 0.5, 0.5): the conductivity mass is 2.0, and α uses ⟨√m⟩² = 2.1, over 2 bands. Summed over the polar modes, α is 2.83, and with a mean phonon of 29 meV the length √(ħ/2mω) is 7.9 Å. The polaron is bound by 86.6 meV, and its mass is 4.0. With the band's anisotropy, the coupling is taken to add to the polaron's mass as α = 3.24 would in a round band. The bands' mixing, which is left out, would make the polaron heavier. By direction and band, the masses run from about 0.74 to 6.2 or more, so one mass stands for them only roughly. None of these numbers for the holes counts as a value, since in r²SCAN another valley at Γ, or a flat stretch of the band, lies within 0.05 eV of their edge, and the model leaves that out."]}, "run_times": {"this_property": ["Our DFT code, r²SCAN DFPT Γ-point phonons, permittivity and Born charges with their ground state (20 atoms, 54 k-points, 96-point k-mesh for the field's response in a reduced basis): 15 min on 16 vCPUs (AMD EPYC).", "Our DFT code, r²SCAN single point with band energies, 2 runs (20 atoms, 24 k-points): 17 s (bands at 56 k-points) and 23 s (bands at 196 k-points) on 16 vCPUs (AMD EPYC).", "Our DFT code, r²SCAN single point with band energies, 2 runs (20 atoms, 24 k-points, bands at 4 k-points): 12 s each on 4 vCPUs (AMD EPYC).", "Together these used 4.2 vCPU-hours."]}}